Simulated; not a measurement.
{"formula": "ZrNiGeAs", "space_group": "P4/nmm", "property": "magnetic moments under pressure", "method": {"name": "r²SCAN, from cells of slightly less and more volume with the shape and atoms relaxed, at 0 K", "program": "dft", "known_error": "In our tests of r²SCAN on three strongly magnetic metals, the net moment's fall with pressure was within 12% of the measured one in two of them, but three times too small in YFe₂, and in 29 crystals whose d ln m/d ln V was 1 or more, another meta-GGA found no magnetic order in half, and typically differed by a factor of two in the rest."}, "caution": "Some of these results are doubtful; see the notes after them.", "structure": {"origin_choice": 2, "cell": {"a": 3.718, "c": 9.304}, "sites": [["Zr", "2c", 0.25, 0.25, 0.2624], ["Ni", "2a", 0.75, 0.25, 0], ["Ge", "2b", 0.75, 0.25, 0.5], ["As", "2c", 0.25, 0.25, 0.8395]], "relaxed_in": "r²SCAN", "starting_structure": "a calculated one from the Alexandria database"}, "values": {"log_moment_slope_with_log_volume": -0.47, "hydrostatic_bulk_modulus_GPa": 139}, "ground_state": {"method": "r²SCAN", "program": "dft", "energy_above_hull_meV_per_atom": 59, "magnetic_order": "ferromagnetic", "kind_of_order_is_decided_in_this_method": false}, "notes_on_the_results": {"notes": ["With 2% less and more volume (steps of 0.02 in ln V), and the shape and atoms relaxed, in the same magnetic order, the pressure changes by +2.91 and −2.65 GPa, which is a bulk modulus of 139 GPa. Each 1% of volume changes a by 0.31% and c by 0.38%.", "The integral of the spin density's size, which is 0.09 μB per atom, changes by +0.68% when squeezed and by −1.21% when stretched, so d ln m/d ln V is −0.47. The net moment changes by +0.002 and −0.003 μB per formula unit.", "Its elastic constants didn't settle whether the structure is mechanically stable, and these results are for it with its symmetry kept.", "The remaining notes are on the crystal's structure and ground state.", "The magnetic order is undecided, since the lowest states are too close to rank with confidence. DFT often gives a metal weak moments that the real one lacks, so this one's may not be real."]}, "run_times": {"this_property": ["r²SCAN relaxation in a fixed cell, 7 runs (8 atoms, 726 k-points, spin-polarised): from 13 s (1 step) to 24 s (4 steps) on 16 vCPUs (AMD EPYC), summing to 2.2 min."]}}